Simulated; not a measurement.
{"formula": "Mg3SeS2", "space_group": "Cc", "property": "quasiparticle band gap", "method": {"name": "G₀W₀ from r²SCAN, without phonons or spin–orbit coupling, but for the values that name the coupling", "program": "dft", "known_error": "In our tests on 44 semiconductors without heavy atoms, none an oxide, G₀W₀ from r²SCAN missed the measured band gap by 0.15 eV on average, and was more often too wide."}, "notes": ["For the gap with spin–orbit coupling, each band edge is moved as the coupling moves it in r²SCAN.", "Excitons absorb light below this gap: by some tens of meV in a covalent semiconductor, by up to several tenths of an eV in an oxide, and by 1 to 4 eV where molecular ions or separate groups, such as NO₂⁻ or VO₄³⁻, hold them.", "The DFT code gives the quasiparticle levels, and our own scripts extrapolate them in plane waves and k-points and interpolate them onto a denser mesh of k-points.", "Coordinates of k are in the reciprocal axes of the conventional cell."], "caution": "Some of these results are doubtful; see the notes after them.", "structure": {"cell": {"a": 7.048, "b": 12.214, "c": 7.043, "beta": 109.4}, "sites": [["Mg", "4a", 0, 0.0828, 0], ["Mg", "4a", 0.0153, 0.2435, 0.5009], ["Mg", "4a", 0.0179, 0.4105, 0.013], ["Se", "4a", 0.3858, 0.0851, 0.1286], ["S", "4a", 0.3856, 0.2524, 0.6301], ["S", "4a", 0.3863, 0.4172, 0.1297]], "relaxed_in": "r²SCAN", "starting_structure": "a calculated one from the Alexandria database"}, "values": {"band_gap_eV": 5.08, "gap_type": "direct, or nearly so", "valence_top_at": "Γ", "conduction_bottom_at": "Γ", "least_direct_gap_eV": 5.08, "numerical_error_eV": 0.06, "quasiparticle_weight_at_valence_top": 0.79, "quasiparticle_weight_at_conduction_bottom": 0.83, "gap_between_the_same_states_in_r²SCAN_eV": 3.74, "gap_between_the_same_states_with_bare_exchange_eV": 10.0, "band_gap_with_spin_orbit_eV": 5.03, "least_direct_gap_with_spin_orbit_eV": 5.03}, "ground_state": {"method": "r²SCAN", "program": "dft", "energy_above_hull_meV_per_atom": 27, "band_gap_eV": 3.74, "magnetic_order": "none"}, "notes_on_the_results": {"notes": ["Other k-points, in another valley or along a flat band, lie so near an edge in energy that whether the gap is direct is too close to tell. Taken at face value, the valence band is 0.01 eV lower at the zone-boundary point k = (0, 1, 0) than at Γ.", "On 24 k-points, with the screening and the empty bands cut off at 100 eV, G₀W₀'s gap is an unconverged 4.88 eV. Extrapolating the mesh, from 8 and 24 points, changes that by 0.00 eV. Extrapolating the basis, by runs with harder PAW files and cutoffs of up to 260 eV on a coarser mesh, and by a remainder that is fitted to higher cutoffs in small cells, changes it by +0.20 eV. The numerical error is about ±0.06 eV, mostly from the basis."]}, "run_times": {"this_property": ["G₀W₀@r²SCAN quasiparticle energies with their ground state, 3 runs (12 atoms): from 16 s (4 k-points, 707 bands, 100 eV screening cutoff) to 26 s (2×2×2 k-mesh, 707 bands, 100 eV screening cutoff) on 4 vCPUs (AMD EPYC), summing to 64 s.", "G₀W₀@r²SCAN quasiparticle energies with their ground state, 3 runs (12 atoms): from 18 s (4 k-points, 1,434 bands, 165 eV screening cutoff) to 57 s (4 k-points, 2,780 bands, 260 eV screening cutoff) on 16 vCPUs (AMD EPYC), summing to 1.9 min.", "r²SCAN single point with band energies (12 atoms, 36 k-points, bands at 6 k-points): 12 s on 4 vCPUs (AMD EPYC).", "r²SCAN+SOC single point with band energies (12 atoms, 36 k-points, with a search for the band edges over many further k-points): 20 s on 16 vCPUs (AMD EPYC).", "Together these used 40 vCPU-minutes."]}}